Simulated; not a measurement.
{"formula": "AgNO3", "space_group": "R3c", "property": "Pockels effect", "method": {"name": "r²SCAN perturbation theory for χ⁽²⁾, the Raman tensors, the Born charges and the vibrations at Γ, in a clamped cell at 0 K and at low optical frequency", "program": "The DFT code, with our own scripts for combining those by Veithen, Gonze and Ghosez's formula", "known_error": "In our tests on ten bulk crystals with gaps over 1.5 eV in r²SCAN, a main entry was typically 16% from the measured one and 0.6 to 1.3 times it, but three or four times off against films of AlN and GaN, and other entries were rougher."}, "notes": ["r is in Voigt's notation, with x along a and z along c. Symmetry gives the entries that aren't listed, and all change sign in the inverted crystal.", "Each largest value is over all polarisations of the light and directions of the field. The field's sense, which isn't given, is the one that makes r positive, and its parts' signs follow that.", "A field E changes the refractive index n by −n³rE/2.", "The remaining notes are on the crystal's structure and ground state.", "r²SCAN puts Cu's and Ag's filled d levels too high, so such a compound's gap is typically 0.8 to 1.5 eV too narrow, and can close."], "caution": "Some of these results are doubtful; see the notes after them.", "structure": {"cell": {"a": 5.155, "c": 16.388}, "sites": [["Ag", "6a", 0, 0, 0], ["N", "6a", 0, 0, 0.2246], ["O", "18b", 0.1263, 0.3981, 0.3907]], "relaxed_in": "r²SCAN", "starting_structure": "a calculated one from the Materials Project"}, "values": {"largest_r_pm_per_V": 8.58, "largest_n3r_pm_per_V": 64.1, "largest_n3r_over_the_permittivity_along_the_field_pm_per_V": 8.56, "of_the_largest_r": {"light_polarised": "at θ = 80° from z and φ = 30° from x", "field": "at θ = 21° from z and φ = −150° from x", "electrons_part_pm_per_V": -0.59, "ions_part_pm_per_V": 9.17, "clamped_permittivity_along_the_field": 7.49, "vibrations_that_give_most": [{"frequency_cm-1": 60, "part_pm_per_V": 9.41, "kinetic_energy": "59% on O, 30% on Ag and 11% on N"}]}, "r_pm_per_V": {"r13": 8.17, "r33": 3.08, "r51": -2.76, "r22": 2.19}, "electrons_parts_pm_per_V": {"r13": -2.01, "r33": -2.42, "r51": -3.0, "r22": 2.72}, "ions_parts_pm_per_V": {"r13": 10.2, "r33": 5.5, "r51": 0.24, "r22": -0.53}, "refractive_indices_for_light_polarised": {"across c": 1.961, "along c": 1.603}}, "measured": ["Measured on AgNO3 (Pbca): refractive index 1.744 (293 K).", "Measured on AgNO3 (Pbca): refractive index 1.729 (at 589 nm)."], "ground_state": {"method": "r²SCAN", "program": "dft", "energy_above_hull_meV_per_atom": 0, "magnetic_order": "none"}, "notes_on_the_results": {"notes": ["The electrons' response keeps r²SCAN's own gap, which is about 2.2 eV on its k-mesh, though a mesh can miss the band edges. The cell is clamped, as above its acoustic resonances, so the part that a piezoelectric strain adds is left out.", "An error of 0.06 eV/Å² in the force constants could change the largest r by up to about 2.05 pm/V.", "The product n³r is largest for about the same light and field as r.", "The ratio of n³r to the clamped permittivity along the field is largest for about the same light and field as r."]}, "run_times": {"this_property": ["r²SCAN DFPT Raman tensors and χ⁽²⁾ with their ground state (10 atoms, 5×5×5 k-mesh, further k-points of its own for the field's response): 60 s on 16 vCPUs (AMD EPYC).", "r²SCAN DFPT Γ-point phonons, permittivity and Born charges with their ground state (10 atoms, 128 k-points, further k-points of its own for the field's response): 27 s on 4 vCPUs (AMD EPYC 9R45).", "Together these used 18 vCPU-minutes."]}}